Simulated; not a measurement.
{"formula": "K3Pm2SmO6", "space_group": "C2/m", "property": "relaxed structure and formation energy", "method": {"name": "r²SCAN", "program": "our DFT code", "known_error": "On compounds of trivalent lanthanides with 4f in the core in our tests, it missed measured volumes by 1.5% and five formation enthalpies by 0.1 eV per atom on average. Its competing phases and elements may have used any of our builds. Put on one zero, their energies agreed within 0.13 meV per atom in nine of ten, but about one magnetic run in fifty ended in another state."}, "notes": ["A learned potential took the relaxation's first steps, and DFT finished it. No distortion of lower symmetry was looked for, except any that an order of spins or orbitals brings, so the crystal may be unstable against one.", "The hull is built from a list of measured and predicted phases of these elements, in the same method. Most of those were relaxed by a learned potential and then loosely by DFT, which in a few left the potential's cell as it was.", "The density takes Pm's mass number as 145.", "A label such as K1 counts that element's sites, in the structure's order.", "The formation energy is relative to bcc K, double hcp Pm, rhombohedral Sm and O₂ molecules.", "Our list of phases has no other structure of this formula, so none was compared.", "Pm and Sm are calculated as trivalent, with their 4f electrons held in the core, so those moments and levels are left out. Their PAW files are pslibrary's, regenerated with an added f projector that was set by agreement with VASP.", "Holding 4f in the core leaves false steps in formation energy from one lanthanide to the next. In our tests against measurement, and relative to La₂O₃, the sesquioxides in plain r²SCAN are bound too weakly by 0.4 eV for each Pr, 0.25 for Nd and 0.1 for Sm, and too strongly by up to 0.1 for Tb to Er and 0.2 for Tm. Gd's and Lu's, with 4f in the valence, are 0.15 and 0.2 too weak on that scale. The steps are smaller in alloys. The energy above the hull mostly cancels these steps. A frozen 4f shell overstates the lanthanides' contraction. In our r²SCAN tests against measured cells, insulators' volumes were typically 2% too large with Pr or Nd and 1 to 2% too small with Dy to Tm, against 0.5% too large with Y, La or Lu. Sm's empty 4f level may really lie below the conduction band, and narrow the gap.", "Promethium has no stable isotope, so this crystal is radioactive.", "The gap in r²SCAN is usually too narrow, unless a real 4f level lies inside it."], "values": {"formation_energy_eV_per_atom": -2.887, "energy_above_hull_meV_per_atom": 0, "band_gap_eV": 4.2, "gap_is_direct": false, "least_direct_gap_eV": 4.3, "density_g_per_cm3": 5.23, "volume_Å3_per_atom": 17.28, "magnetic_order_without_4f_moments": "none", "dimensions_of_bonding": 3, "is_polar": false, "nearest_neighbours_Å": {"Sm–O": 2.37, "Pm–O": 2.39, "K–O": 2.82}, "neighbours": {"K1": "6 O (4 at 2.82 and 2 at 2.83 Å) [KO₆ octahedron, angles 78 to 102°]", "K2": "6 O (4 at 2.82 and 2 at 2.83 Å) [KO₆ octahedron, angles 78 to 102°]", "Pm": "6 O at 2.39 Å [PmO₆ octahedron, angles 82 to 97°]", "Sm": "6 O (2 at 2.37 and 4 at 2.38 Å) [SmO₆ octahedron, angles 83 to 97°]", "O1": "1 Sm at 2.37 Å, 2 Pm at 2.39 Å and 3 K (2 at 2.82 and 1 at 2.83 Å)", "O2": "1 Sm at 2.38 Å, 2 Pm at 2.39 Å and 3 K (2 at 2.82 and 1 at 2.83 Å)"}, "shortest_distances_of_other_pairs_Å": {"K–K": 3.57, "Pm–Pm": 3.58, "Pm–Sm": 3.58, "K–Sm": 3.74, "K–Pm": 3.74}, "lowest_mixture_of_other_formulas": [{"formula": "KPmO2", "space_group": "R-3m", "share_of_atoms": 0.667, "formation_energy_eV_per_atom": -2.874, "structure_is_by_analogy": true}, {"formula": "KSmO2", "space_group": "R-3m", "share_of_atoms": 0.333, "formation_energy_eV_per_atom": -2.912, "structure_is_from": "the Materials Project"}], "energy_above_that_mixture_meV_per_atom": 0}, "structure": {"cell": {"a": 6.2, "b": 10.738, "c": 6.564, "beta": 108.35}, "sites": [["K", "2a", 0, 0, 0], ["K", "4g", 0, 0.3337, 0], ["Pm", "4h", 0, 0.1667, 0.5], ["Sm", "2d", 0, 0.5, 0.5], ["O", "4i", 0.2325, 0, 0.6913], ["O", "8j", 0.2294, 0.3343, 0.6914]], "relaxed_in": "r²SCAN", "before_relaxation": {"source": "a calculated one from the Alexandria database", "space_group": "C2/m", "cell": {"a": 6.241, "b": 10.81, "c": 6.633, "beta": 108.29}, "sites": [["K", "2a", 0, 0, 0], ["K", "4g", 0, 0.3335, 0], ["Pm", "4h", 0, 0.1667, 0.5], ["Sm", "2d", 0, 0.5, 0.5], ["O", "4i", 0.2313, 0, 0.6896], ["O", "8j", 0.2292, 0.3341, 0.6896]]}}, "notes_on_the_results": {"notes": ["Through its 6 O, Pm shares edges with 3 Pm and 3 Sm. Through its 6 O, Sm shares edges with 6 Pm. That count leaves out K.", "No moments survive from a start with parallel spins.", "The band gap is indirect, from Γ to the zone-boundary point k = (0, 1, 0). The least direct gap lies at the zone-boundary point k = (0.5, 0.5, −0.5). Here k is in the reciprocal axes of the conventional cell."]}, "run_times": {"relaxation_and_ground_state": ["The learned potential PET-OMat, first guess at the structure, which DFT may not use (12 atoms): 10 s on 4 vCPUs (AMD EPYC).", "Our DFT code, r²SCAN single point, 2 runs (12 atoms): 14 s (45 k-points, spin-polarised) and 24 s (192 k-points) on 4 vCPUs (Intel Xeon).", "Our DFT code, r²SCAN relaxation (12 atoms, 45 k-points, 5 steps): 29 s on 4 vCPUs (Intel Xeon).", "Our DFT code, r²SCAN single point with band energies (12 atoms, 45 k-points, bands at 118 k-points): 9 s on 16 vCPUs (Intel Xeon).", "Our DFT code, r²SCAN single point with band energies, 2 runs (12 atoms, 45 k-points): 15 s (bands at 27 k-points) and 25 s (bands at 64 k-points) on 4 vCPUs (Intel Xeon).", "Together these used 10 vCPU-minutes."]}}